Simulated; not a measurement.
{"material": "amorphous In₄₇Si₃₀Sn₂₃ oxide", "family": "amorphous oxide semiconductors", "design": {"base": "In", "second": "Sn", "second_percent": 23, "third": "Si", "third_percent": 30, "fourth": null, "fourth_percent": 0}, "nominal_atomic_percent": {"In": 17.0, "O": 63.83, "Si": 10.85, "Sn": 8.32}, "method": "One cell of this glass, which learned potentials quenched from the melt and DFT then relaxed. One cell's values scatter about the glass's. Springs kept the hot anions from pairing. So fast a quench leaves more disorder than a real glass has, and the composition may really crystallise or unmix. VASP then calculated the cells in r²SCAN+rVV10 at one k-point, without spin. A cell counts as relaxed if no force is over 0.15 eV/Å. A learned potential proposes how the ions follow a strain or a field, and directions in which it slides are pinned. That can leave one cell's modulus a fifth too high. The moduli are Voigt's averages, an upper bound. Neighbours are counted within 1.32 times the cation's usual distance to its three nearest anions, and their means are over the cations. The mean bond length averages each kind of bond's median. The formation energy is from the elements' crystals and molecules, whose runs had their own cutoff and k-meshes, with no correction. The electrons' responses are plain r²SCAN's. ε∞ is from our DFT code, by perturbation theory on a 3×3×3 mesh, with the cells as VASP had relaxed them. The ions' part of κ is VASP's, with Born charges from a finite field at one k-point. The spectrum is VASP's, of independent electrons on a 3×3×3 mesh, with the empty bands raised by HSE06's shift. Tauc's line is fitted where α is 30,000 to 200,000 per cm, and no gap is given where it ends well below the cells' lowest transitions. The index is at 633 nm, from our DFT code's ε∞, with that spectrum's dispersion.", "check_against_measurements": {"summary": "Against measurements on dense films and bulk glasses of oxides and oxynitrides, this method's mean error, and its root-mean-square error in a change, were: density 1% low and 5% (45 cases); Young's modulus 18% low and 21% (29 cases); index 1% high and 3% (34 cases); dielectric constant κ 3% low and 37% (76 cases); Tauc gap 13% low and 23% (31 cases, and 1 with no value). Over amorphous materials of all sorts, they were 1% high and 2% for 50 bond lengths, and 1% high and 13% for 53 coordination numbers. No formation energy or thermal conductivity was compared. Those cases had ε∞ from VASP's finite field at one k-point, so the index and κ with our DFT code's ε∞ haven't been compared with measurements.", "properties": {"density": {"bar": "met", "least_change_taken_as_resolved": "12%"}, "Young's modulus": {"bar": "missed, with an error in a change of 21% (23% among films), against a bar of 11% and 64% for predicting no change", "least_change_taken_as_resolved": "26%"}, "refractive index": {"bar": "missed, with an error in a change of 4.1% among films, against a bar of 3.5% and 19% for predicting no change", "least_change_taken_as_resolved": "7%"}, "dielectric constant κ": {"bar": "missed, with an error in a change of 37% (45% among films), against a bar of 15% and 90% for predicting no change", "least_change_taken_as_resolved": "57%"}, "mean bond length": {"bar": "missed, with an error in a change of 2.7% among films, against a bar of 2% and 22% for predicting no change", "least_change_taken_as_resolved": "4%"}, "mean coordination number": {"bar": "missed, with an error in a change of 13% (15% among films), against a bar of 10% and 69% for predicting no change", "least_change_taken_as_resolved": "17%"}}}, "atoms_in_the_cell": {"In": 16, "O": 62, "Si": 11, "Sn": 8}, "density_g_per_cm3": 5.307, "youngs_modulus_gpa": 93.749, "mean_coordination": 5.086, "mean_bond_length_angstrom": 1.989, "formation_energy_ev_per_atom": -2.164, "static_dielectric_constant": 10.917, "refractive_index": 1.907, "tauc_gap_ev": 2.95, "bulk_modulus_gpa": 80.0, "shear_modulus_gpa": 35.928, "electronic_dielectric_constant": 3.518, "hse06_gap_between_levels_at_gamma_ev": 2.656, "failures": [], "structure_from_the_learned_potential": {"cubic_cell_side_angstrom": 10.867, "positions_angstrom": {"In": [[8.224, 5.306, 0.6], [1.8, 0.567, 5.396], [9.682, 1.585, 4.399], [0.873, 9.987, 10.412], [3.667, 10.725, 8.516], [8.077, 9.739, 6.217], [7.785, 3.957, 6.808], [6.77, 1.392, 9.245], [9.03, 1.479, 1.153], [10.174, 1.589, 7.74], [5.212, 0.477, 4.155], [4.645, 10.173, 0.633], [2.422, 6.629, 8.206], [1.762, 3.7, 6.386], [3.025, 5.95, 3.227], [0.084, 6.964, 10.59]], "O": [[0.966, 5.591, 6.833], [1.298, 5.528, 9.671], [2.306, 1.846, 2.103], [9.917, 8.854, 10.593], [0.169, 0.56, 0.985], [6.456, 3.123, 2.883], [4.343, 6.3, 7.302], [3.619, 6.041, 1.352], [5.747, 1.833, 5.483], [0.631, 0.678, 3.68], [7.079, 10.602, 7.88], [2.0, 3.257, 10.816], [2.86, 10.649, 10.399], [6.508, 9.796, 4.753], [4.098, 3.523, 1.663], [3.043, 4.241, 8.432], [3.195, 2.181, 6.096], [2.202, 7.987, 6.592], [10.118, 2.664, 2.55], [9.134, 6.171, 9.745], [8.474, 0.54, 2.935], [9.22, 0.557, 6.114], [10.849, 4.584, 4.733], [10.653, 7.083, 4.855], [4.872, 1.483, 8.032], [5.283, 3.81, 6.926], [6.966, 5.453, 8.059], [2.307, 7.836, 3.458], [0.347, 9.591, 5.401], [1.182, 8.179, 9.023], [3.19, 4.721, 4.903], [8.314, 3.163, 4.899], [1.479, 8.143, 0.796], [5.332, 9.831, 9.546], [7.879, 8.796, 1.3], [2.202, 10.167, 2.16], [5.736, 3.484, 9.777], [5.11, 8.182, 1.027], [0.017, 8.826, 2.842], [7.942, 3.174, 0.47], [6.891, 8.102, 7.214], [0.433, 2.133, 5.939], [8.263, 0.114, 10.574], [9.18, 5.638, 6.639], [1.664, 4.412, 2.379], [8.306, 2.498, 8.187], [7.505, 8.558, 9.515], [6.168, 5.586, 0.778], [9.575, 8.365, 7.262], [0.753, 3.1, 8.443], [5.694, 1.261, 0.201], [4.442, 6.526, 9.843], [6.665, 4.995, 4.913], [4.636, 7.131, 4.583], [3.495, 10.329, 4.752], [4.769, 9.313, 7.287], [10.737, 10.693, 8.659], [8.414, 4.944, 2.901], [5.702, 10.579, 2.374], [8.826, 8.865, 4.347], [10.2, 5.735, 1.252], [2.066, 10.61, 7.26]], "Si": [[2.538, 3.319, 1.477], [1.254, 0.648, 2.2], [8.379, 9.339, 10.708], [10.426, 8.607, 4.37], [4.864, 6.675, 0.587], [6.251, 9.243, 8.315], [10.585, 5.794, 5.81], [4.727, 2.266, 6.634], [7.416, 4.016, 3.805], [1.715, 3.975, 9.404], [1.558, 8.657, 2.314]], "Sn": [[5.878, 3.154, 0.911], [8.326, 6.996, 8.129], [5.078, 4.988, 8.745], [0.574, 9.201, 7.387], [4.891, 5.435, 5.619], [3.837, 8.591, 5.667], [10.486, 4.557, 2.784], [7.471, 9.688, 2.982]]}}, "structure_relaxed_by_dft": {"cubic_cell_side_angstrom": 10.855, "positions_angstrom": {"In": [[8.213, 5.306, 0.605], [1.805, 0.577, 5.373], [9.666, 1.57, 4.399], [0.868, 9.982, 10.394], [3.655, 10.685, 8.489], [8.053, 9.721, 6.206], [7.769, 3.943, 6.809], [6.765, 1.384, 9.231], [9.012, 1.474, 1.157], [10.163, 1.584, 7.726], [5.237, 0.53, 4.133], [4.625, 10.162, 0.631], [2.443, 6.658, 8.193], [1.759, 3.703, 6.372], [3.018, 5.949, 3.231], [0.097, 6.953, 10.584]], "O": [[0.984, 5.613, 6.822], [1.314, 5.542, 9.648], [2.3, 1.859, 2.112], [9.911, 8.835, 10.58], [0.166, 0.57, 0.974], [6.443, 3.068, 2.89], [4.351, 6.296, 7.302], [3.593, 6.045, 1.35], [5.778, 1.826, 5.515], [0.618, 0.666, 3.668], [7.062, 10.585, 7.881], [1.982, 3.275, 10.815], [2.849, 10.643, 10.379], [6.467, 9.778, 4.749], [4.098, 3.533, 1.661], [3.052, 4.221, 8.425], [3.204, 2.188, 6.08], [2.225, 8.003, 6.567], [10.108, 2.655, 2.547], [9.128, 6.169, 9.746], [8.446, 0.527, 2.934], [9.207, 0.542, 6.114], [10.848, 4.574, 4.74], [10.628, 7.067, 4.826], [4.853, 1.48, 8.048], [5.286, 3.806, 6.932], [6.96, 5.447, 8.064], [2.332, 7.854, 3.471], [0.344, 9.577, 5.383], [1.196, 8.189, 9.007], [3.181, 4.716, 4.912], [8.309, 3.153, 4.901], [1.493, 8.133, 0.795], [5.29, 9.757, 9.534], [7.877, 8.756, 1.305], [2.207, 10.168, 2.146], [5.737, 3.479, 9.772], [5.109, 8.179, 1.049], [0.026, 8.812, 2.829], [7.934, 3.173, 0.482], [6.88, 8.079, 7.202], [0.431, 2.134, 5.927], [8.246, 0.104, 10.573], [9.176, 5.621, 6.641], [1.657, 4.416, 2.394], [8.298, 2.491, 8.186], [7.495, 8.54, 9.503], [6.157, 5.583, 0.793], [9.571, 8.338, 7.247], [0.737, 3.109, 8.435], [5.685, 1.247, 0.196], [4.443, 6.527, 9.839], [6.645, 4.978, 4.894], [4.65, 7.116, 4.564], [3.512, 10.363, 4.727], [4.766, 9.303, 7.246], [10.708, 10.676, 8.646], [8.393, 4.919, 2.893], [5.689, 10.572, 2.362], [8.802, 8.848, 4.328], [10.196, 5.733, 1.263], [2.041, 10.626, 7.245]], "Si": [[2.532, 3.33, 1.483], [1.25, 0.657, 2.191], [8.369, 9.315, 10.699], [10.406, 8.596, 4.354], [4.858, 6.672, 0.599], [6.236, 9.217, 8.304], [10.578, 5.795, 5.807], [4.73, 2.261, 6.645], [7.399, 3.988, 3.803], [1.714, 3.98, 9.39], [1.572, 8.656, 2.311]], "Sn": [[5.873, 3.136, 0.911], [8.322, 6.981, 8.124], [5.074, 4.981, 8.747], [0.57, 9.199, 7.369], [4.887, 5.432, 5.621], [3.846, 8.608, 5.607], [10.468, 4.549, 2.794], [7.44, 9.662, 2.974]]}}, "run_times": ["r²SCAN response to a field in our DFT code, 4 runs (97 to 102 atoms): 26 to 33 s each on one H100."]}